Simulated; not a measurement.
{"formula": "TiIr", "space_group": "Cmcm", "property": "orbital make-up of the electronic states", "method": {"name": "r²SCAN, with Löwdin's projections of the states", "program": "our DFT code", "known_error": "In our tests on 61 crystals, our DFT code and VASP agreed within 0.05 eV on a centre and 1 point on a share nine times in ten, but another choice of orbitals often changes a share by 10 to 60% of itself, and typically moves a centre by 0.1 eV, or by 0.3 for an early metal's d and 0.7 for a metal's p."}, "notes": ["Our DFT code projects the states on free atoms' orbitals, made orthogonal by Löwdin's method, and our own script averages over energy, so counts and shares are approximate.", "A shell's centre is the mean energy of the middle 80% of its filled states, over all its element's atoms, and its marks are the means around their 10% and 90% points. Its count includes its share of the bonds, so a formally empty shell has one too.", "Energies are from the Fermi level, and states are counted down to −12 eV, or −17 for Ti 3d. A shell may have gaps between its marks, so its centre is a mean and needn't be a level. Weight in a distant band can pull a mark far out, and the centre too.", "Densities of states are of both spins, and are converged to about 5%, except beside narrow peaks and in dips. Those at the Fermi level are averaged over about 0.1 eV, so beside a steep edge they take in its tail.", "The rest of the states lies in shells that aren't named, such as most elements' outer s, or in no orbital, as between the atoms. Most metals' empty p shells aren't projected on, so their neighbours' counts and shares take in part of that weight.", "These states are calculated without spin–orbit coupling, which would split Ir 5d."], "caution": "The crystal's structure or ground state is in some doubt; see the notes after the results.", "structure": {"cell": {"a": 6.908, "b": 8.205, "c": 4.197}, "sites": [["Ti", "4c", 0, 0.1074, 0.25], ["Ti", "4c", 0, 0.643, 0.25], ["Ir", "8g", 0.228, 0.3754, 0.25]], "relaxed_in": "r²SCAN", "starting_structure": "a calculated one from the Alexandria database"}, "values": {"filled_shells": {"Ti 3d": {"electrons_per_atom": 2.8, "centre_eV": -2.66, "lower_mark_eV": -5.2, "upper_mark_eV": -0.3}, "Ir 5d": {"electrons_per_atom": 8.0, "centre_eV": -3.49, "lower_mark_eV": -5.2, "upper_mark_eV": -1.6}}, "states_at_the_fermi_level_per_eV_per_atom": 0.73, "mean_states_per_eV_per_atom_in_ranges_from_the_fermi_level": {"−1.5 to 0 eV": 0.62, "−0.3 to 0 eV": 0.79, "0 to 0.3 eV": 0.54, "0 to 1.5 eV": 0.98}, "shares_at_the_fermi_level_percent": {"Ti 3d": 64, "Ir 5d": 19, "the rest": 17}, "states_at_the_fermi_level_per_eV_per_atom_of_its_element": {"Ti 3d": 0.94, "Ir 5d": 0.28}}, "ground_state": {"method": "r²SCAN", "program": "our DFT code", "energy_above_hull_meV_per_atom": 0, "magnetic_order": "antiferromagnetic"}, "notes_on_the_results": {"notes": ["Within 1.5 eV of the Fermi level the density of states, per eV and atom and averaged over about 0.1 eV, is highest (1.74) at +1.25 eV. Within 1.5 eV of the Fermi level it is lowest (0.34) at +0.35 eV.", "The remaining notes are on the crystal's structure and ground state.", "DFT often gives a metal weak moments that the real one lacks, so this one's may not be real."]}, "run_times": {"this_property": ["Our DFT code, r²SCAN single point with density of states (16 atoms, 225 k-points, 1,280-point k-mesh for the density of states, spin-polarised): 85 s on 16 vCPUs (Intel Xeon)."]}}